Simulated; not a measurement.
{"formula": "KTe2F9", "space_group": "P-1", "property": "effective masses", "method": {"name": "r²SCAN+rVV10 without spin–orbit coupling or phonons, as the bare bands' conductivity masses, averaged over each edge's carriers at 300 K", "program": "The DFT code and BoltzTraP2 26.3.1"}, "notes": ["A carrier's mass is the harmonic mean over directions.", "The distance to the next band is the least at one k-point, among the states within 0.1 eV of the edge.", "A density-of-states mass gives the effective density of states at 300 K, and can lie under the conductivity mass where a band isn't parabolic.", "Spin–orbit coupling on its heavy atoms can change the masses markedly.", "Coordinates of k are in the reciprocal axes of the conventional cell.", "The remaining notes are on the crystal's structure and ground state.", "The gap of a halide in r²SCAN+rVV10 is typically 25 to 35% too narrow, by our tests."], "caution": "Some of these results are doubtful; see the notes after them.", "values": {"electron_mass_mₑ": 9.3, "electron_masses_by_direction_mₑ": {"at 6° from the normal to the bc plane": 5.4, "at 19° from b": 10, "at 20° from the normal to the ab plane": 22}, "electron_mass_within_layers_mₑ": 7.3, "electron_density_of_states_mass_mₑ": 7.4, "effective_density_of_conduction_states_at_300_K_per_cm3": 5e+20, "conduction_bottom_at": "zone-boundary point k = (0.5, 0, −0.5)", "distance_to_the_next_conduction_band_eV": 0.09, "hole_mass_mₑ": 4.1, "hole_masses_by_direction_mₑ": {"at 17° from a": 1.9, "at 6° from [110]": 4.9, "at 4° from the normal to the ab plane": 44}, "hole_mass_within_layers_mₑ": 2.8, "hole_density_of_states_mass_mₑ": 4.8, "effective_density_of_valence_states_at_300_K_per_cm3": 2.6e+20, "valence_top_at": "zone-boundary point k = (0.5, −0.5, 0.5)", "distance_to_the_next_valence_band_eV": 0.06}, "structure": {"cell": {"a": 4.608, "b": 9.14, "c": 9.312, "alpha": 108.12, "beta": 94.77, "gamma": 96.7}, "sites": [["K", "2i", 0.1222, 0.2636, 0.0391], ["Te", "2i", 0.1372, 0.4126, 0.6777], ["Te", "2i", 0.3755, 0.9606, 0.6927], ["F", "2i", 0.0698, 0.4185, 0.3442], ["F", "2i", 0.1436, 0.5902, 0.1856], ["F", "2i", 0.1406, 0.9581, 0.8596], ["F", "2i", 0.2103, 0.7304, 0.4604], ["F", "2i", 0.2285, 0.2355, 0.7509], ["F", "2i", 0.2688, 0.049, 0.4146], ["F", "2i", 0.3457, 0.5623, 0.8682], ["F", "2i", 0.3624, 0.8971, 0.1451], ["F", "2i", 0.4885, 0.2065, 0.2594]], "relaxed_in": "r²SCAN+rVV10", "starting_structure": "a calculated one from the Materials Project"}, "ground_state": {"method": "r²SCAN+rVV10", "program": "dft", "energy_above_hull_meV_per_atom": 0, "magnetic_order": "none"}, "notes_on_the_results": {"on_the_method": {"known_error": "We have no test on bands as narrow as its electrons' and holes', whose masses depend strongly on the functional, and whose real carriers often hop as small polarons."}}, "run_times": {"this_property": ["r²SCAN+rVV10 single point with band energies, 4 runs (24 atoms, 30 k-points): from 20 s (bands at 74 k-points) to 44 s (bands at 320 k-points) on 16 vCPUs (AMD EPYC), summing to 2.0 min.", "BoltzTraP2, band interpolation and Boltzmann transport (24 atoms, 6 bands, 329 irreducible k-points): 4 s on 4 vCPUs (AMD EPYC).", "Together these used 33 vCPU-minutes."]}}